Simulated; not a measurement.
{"formula": "Bi2OF4", "space_group": "C2/c", "property": "relaxed structure and formation energy", "method": {"name": "r²SCAN+rVV10", "program": "dft", "known_error": "On layered crystals in our tests, it missed measured formation enthalpies by 0.08 eV per atom and volumes by 1.9% on average; but in 131 F-rich crystals, r²SCAN+rVV10, mostly without a U, made every volume smaller than the measured one, by 6% on average. Its competing phases and elements may have used any of our builds. Put on one zero, their energies agreed within 0.13 meV per atom in nine of ten, but about one magnetic run in fifty ended in another state."}, "notes": ["The values with spin–orbit coupling rest on a further run, with no atom moved. All the others leave it out. In our tests on four compounds of Pb, formation energies lay 0.12 eV per atom below measured enthalpies on average without the coupling, and 0.03 below with it.", "The hull is built from a list of measured and predicted phases of these elements, in the same method. Most of those were relaxed by a learned potential and then loosely by DFT, which in a few left the potential's cell as it was.", "Without spin–orbit coupling, which lowers free atoms of Tl, Pb, Bi and Po, the cohesive energy is too high.", "A label such as F1 counts that element's sites, in the structure's order.", "The formation energy is relative to rhombohedral Bi, O₂ molecules and F₂ molecules.", "Without spin–orbit coupling, a wide gap in r²SCAN+rVV10 of an oxide of Bi is typically within about 10% of the measured edge of absorption.", "With spin–orbit coupling a gap in r²SCAN+rVV10 is usually too narrow, so it needn't be nearer the real one than the gap without."], "caution": "Some of these results are doubtful; see the notes after them.", "structure": {"cell": {"a": 13.07, "b": 5.946, "c": 5.429, "beta": 114.9}, "sites": [["Bi", "8f", 0.1095, 0.2207, 0.138], ["O", "4e", 0, 0.9823, 0.25], ["F", "8f", 0.0775, 0.3576, 0.5182], ["F", "8f", 0.2268, -0.0071, 1.0004]], "relaxed_in": "r²SCAN+rVV10", "before_relaxation": {"source": "a calculated one from the Materials Project", "space_group": "C2/c", "cell": {"a": 12.916, "b": 5.732, "c": 5.626, "beta": 104.33}, "sites": [["Bi", "8f", 0.1055, 0.2173, 0.0885], ["O", "4e", 0, 0.968, 0.25], ["F", "8f", 0.0767, 0.3704, 0.4612], ["F", "8f", 0.2149, 0.0507, 0.8432]]}}, "values": {"formation_energy_eV_per_atom": -2.402, "energy_above_hull_meV_per_atom": 0, "cohesive_energy_eV_per_atom": 4.04, "band_gap_eV": 4.87, "gap_is_direct": false, "least_direct_gap_eV": 4.98, "density_g_per_cm3": 8.85, "volume_Å3_per_atom": 13.67, "magnetic_order": "none", "formation_energy_with_spin_orbit_eV_per_atom": -2.246, "band_gap_with_spin_orbit_eV": 4.13, "least_direct_gap_with_spin_orbit_eV": 4.17, "dimensions_of_bonding": 2, "is_polar": false, "nearest_neighbours_Å": {"Bi–O": 2.27, "Bi–F": 2.3}, "neighbours": {"Bi": "2 O at 2.27 and 2.32 Å and 6 F at 2.30 to 2.74 Å [1 more F at 3.07 Å]", "O": "4 Bi (2 at 2.27 and 2 at 2.32 Å)", "F1": "3 Bi (1 at 2.37, 1 at 2.41 and 1 at 2.58 Å)", "F2": "3 Bi (1 at 2.30, 1 at 2.39 and 1 at 2.74 Å, the nearest two 107° apart)"}, "shortest_distances_of_other_pairs_Å": {"Bi–Bi": 3.55}, "lowest_mixture_of_other_formulas": [{"formula": "Bi7O5F11", "space_group": "C2", "share_of_atoms": 0.657, "formation_energy_eV_per_atom": -2.255, "structure_is_from": "the Materials Project"}, {"formula": "BiF3", "space_group": "Pnma", "share_of_atoms": 0.343, "formation_energy_eV_per_atom": -2.671, "structure_is_from": "the Materials Project"}], "energy_above_that_mixture_meV_per_atom": -4}, "notes_on_the_results": {"notes": ["DFT reaches this structure both by itself and after a learned potential has taken the relaxation's first steps. No distortion of lower symmetry was looked for, except any that an order of spins or orbitals brings, so the crystal may be unstable against one.", "The crystal's relaxation moved far from the starting structure.", "Through its 2 O and 6 F, Bi shares a face with 1 Bi, edges with 5 Bi, and corners with 5 Bi.", "The strongest bonds, judged by their lengths, form layers, and the shortest contact between those is F–F at 2.72 Å. The longer bonds between the layers, of which the shortest is Bi–F at 2.74 Å, would make it count as three-dimensional if all were about 0.1 Å shorter, so calling it layered says little about how firmly the layers hold.", "No moments survive from a start with parallel spins.", "The band gap is indirect, from the zone-boundary point k = (0.5, 0.5, 0) to a point near k = (1, 0.17, 0). The least direct gap lies at a point near k = (1, 0.35, 0). Here k is in the reciprocal axes of the conventional cell."]}, "run_times": {"relaxation_and_ground_state": ["r²SCAN+rVV10 single point, 3 runs (14 atoms): from 4 s (32 k-points) to 16 s (48 k-points, spin-polarised) on 4 vCPUs, summing to 26 s.", "r²SCAN+rVV10 relaxation, 3 runs (14 atoms): from 10 s (48 k-points, 8 steps) to 20 s (32 k-points, 6 steps) on 4 vCPUs (Intel Xeon), summing to 41 s.", "r²SCAN+rVV10 relaxation (14 atoms, 240 k-points, 2 steps): 9 s on 16 vCPUs (Intel Xeon).", "r²SCAN+rVV10 single point with band energies (14 atoms, 48 k-points, bands at 105 k-points): 11 s on 4 vCPUs (AMD EPYC 9R45).", "r²SCAN+rVV10 single point with band energies (14 atoms, 48 k-points, bands at 45 k-points): 5 s on 16 vCPUs (AMD EPYC).", "r²SCAN+rVV10+SOC single point with band energies, 2 runs (14 atoms, 32 k-points): 9 s (bands at 14 k-points) and 11 s (with a search for the band edges over many further k-points) on 16 vCPUs (AMD EPYC).", "Together these used 14 vCPU-minutes."]}}